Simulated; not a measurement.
{"formula": "CsLiAg2Cl4", "space_group": "I-42m", "property": "Bader charges", "method": {"name": "r²SCAN+rVV10, with Bader's analysis of the density", "program": "our DFT code", "known_error": "In our tests on over 100 crystals, our DFT code's and VASP's mean charges of an element differed by 0.01 e in the median, and by about 0.3 e at most, in perchlorates, where our DFT code's match a calculation with all the electrons."}, "notes": ["A Bader charge is not an oxidation state: in a salt it's usually smaller, and in an alloy it also counts how the atoms share the space.", "Our own script averages the atoms' charges, and gives any maximum of the density on a bond between two like atoms of a non-metal or metalloid to those atoms.", "The remaining notes are on the crystal's structure and ground state.", "r²SCAN+rVV10 puts Cu's and Ag's filled d levels too high, so such a compound's gap is typically 1 to 2 eV too narrow, and can close."], "values": {"mean_charges_e": {"Cs": 0.84, "Li": 0.9, "Ag": 0.58, "Cl": -0.72}, "mean_basin_volumes_Å3": {"Cs": 33.5, "Li": 3.5, "Ag": 24.2, "Cl": 30.5}}, "structure": {"cell": {"a": 6.934, "c": 8.631}, "sites": [["Cs", "2a", 0, 0, 0], ["Li", "2b", 0, 0, 0.5], ["Ag", "4d", 0, 0.5, 0.25], ["Cl", "8i", 0.1921, 0.1921, 0.3398]], "relaxed_in": "r²SCAN+rVV10", "starting_structure": "a calculated one from the Alexandria database"}, "ground_state": {"method": "r²SCAN+rVV10", "program": "our DFT code", "energy_above_hull_meV_per_atom": 53, "magnetic_order": "none"}, "run_times": {"this_property": ["Our DFT code, r²SCAN+rVV10 single point with Bader charges (8 atoms, 192 k-points): 22 s on 4 vCPUs (Intel Xeon)."]}}